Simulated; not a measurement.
{"material": "amorphous BeO on GaAs", "family": "amorphous insulators on silicon, germanium and other cubic channels", "design": {"channel": "GaAs", "host": "Be", "guest": null, "share": 0.5, "nitrogen": 0}, "what": "band alignment of amorphous BeO and GaAs(001), as the mean of 10 stacks", "method": "A stack is periodic, with two abrupt interfaces on GaAs(001), and has no native oxide, interlayer, hydrogen or fixed charge. Both of the channel's faces end in Ga. The insulator has just enough extra anions to take the electrons of the faces' cut bonds. The insulator was melted and quenched between the faces by the learned potential PET-MAD, with every mass set to 25 u, under restraints that keep the channel whole, its back bonds free of anions, the anions apart and the film unpolarised. Then r²SCAN relaxed it for up to about eight steps at one k-point, with the channel's inner planes held, and lined up the two sides by the potentials at their atoms. The insulator's edges are medians over 6 cells of the glass alone, which PET-MAD quenched and r²SCAN relaxed. They are from PBE0 with 1/ε∞ of exact exchange, in one snapshot of PET-MAD's zero-point and 300 K vibrations. The channel's edges are HSE06's at r²SCAN's lattice, with the valence edge raised as spin–orbit coupling raises r²SCAN's. The code is our DFT code, but for the channel's lattice and spin–orbit shift and the glass's ε∞, which are VASP's. The optical permittivity is from r²SCAN in VASP.", "check_against_measurements": {"summary": "This method failed its check, against internal photoemission from one group on 12 channels and photoemission from seven groups on silicon. Between channels, a change in the insulator's conduction edge over the channel's valence edge was 0.68 eV off (root mean square), where 0.5 was allowed and predicting no change gives 0.70. A change of insulator was 0.69 eV off for electrons, against 0.64, and 0.87 for holes, against 0.92. Without silica, both were about twice as far off as predicting no change. Against internal photoemission, the conduction edges of insulators other than silica lay 0.5 eV too low on silicon, on average, and 0.5 eV too high on germanium. Barriers for holes were 0.7 eV too high on average, and Al₂O₃'s and HfO₂'s on silicon 0.9 to 2.3 eV too high. Nine of the alloy channels weren't compared, SiGe among them. The channel's gap, which the barrier for electrons subtracts, is unchecked, as are the density, the permittivity and the bonds.", "properties": {}}, "caveats": ["The potential feels no long-range field, and it sets where the ions near the interface end up, and so the interface's dipole. Melting eight pairs again in r²SCAN moved their mean barriers by up to 0.7 eV, and the standard errors leave that out.", "A stack has a gap if r²SCAN gives it over 0.3 eV at its one k-point. The others are averaged in, and the mean is unsound if they are the majority.", "By our own rule, a cell is partly crystallised if its cations' strongest Bragg peak is over half a perfect crystal's. Glassy ones have 0.15 to 0.4 of it, and some lie between.", "The hybrid's gaps of these glasses can miss those of real films by about 2 eV either way. Silica's is 9.9 eV against a measured 8.9 (Afanas'ev and Stesmans, 2000)."], "percent_of_stacks_with_a_gap": 100.0, "channel_gap_ev": 1.231, "values": {"electron_barrier_ev": 3.435, "hole_barrier_ev": 3.668, "insulator_gap_ev": 8.335, "density_g_cm3": 2.383, "optical_permittivity": 2.65}, "standard_errors_of_sampling": {"electron_barrier_ev": 0.141, "hole_barrier_ev": 0.128, "insulator_gap_ev": 0.094, "density_g_cm3": 0.022, "optical_permittivity": 0.014}, "standard_deviation_between_stacks_ev": 0.386, "with_the_glass_edges_from": {"r2scan": {"electron_barrier_ev": 2.602, "hole_barrier_ev": 1.662}, "hse06": {"electron_barrier_ev": 2.879, "hole_barrier_ev": 2.539}, "dielectric_dependent_pbe0_at_rest": {"electron_barrier_ev": 3.606, "hole_barrier_ev": 3.823}}, "partly_crystallised_but_counted_with_the_rest": {"stacks": "0 of 10", "cells_of_the_glass": "0 of 6"}, "definitions": "The barrier for holes is the channel's valence edge less the insulator's, and that for electrons is the insulator's conduction edge less the channel's. By our own rule, the glass's valence edge passes over one filled level for every 20 anions, which in oxides usually puts it 0.2 to 0.7 eV under the highest, and with nitrogen can put it further. Its conduction edge passes over up to as many empty levels that are spread over fewer than ten atoms.", "run_times": ["r²SCAN and HSE06 on the channel's crystal in our DFT code (8 atoms): 46 s on 16 vCPUs (Intel Xeon).", "melt, quench and vibrations of the glass with PET-MAD, 6 runs (152 atoms): 3,662 to 5,825 s each on 4 vCPUs (AMD EPYC).", "r²SCAN relaxation of the glass in our DFT code, 6 runs (152 atoms): 61 to 230 s each on 16 vCPUs (AMD EPYC, Intel Xeon).", "levels of the glass in our DFT code, once with HSE06 and twice with dielectric-dependent PBE0, 6 runs (152 atoms): 126 to 235 s each on 16 vCPUs (AMD EPYC, Intel Xeon).", "melt and quench of the insulator on the channel with PET-MAD, 10 runs (292 atoms): 819 to 1,853 s each on 16 vCPUs (AMD EPYC, Intel Xeon).", "r²SCAN relaxation of the stack in our DFT code, 10 runs (292 atoms): 144 to 380 s each on 16 vCPUs (AMD EPYC)."]}